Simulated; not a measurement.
{"property": "migration barrier of a dopant or an impurity", "host": "SiC", "host_structure": "3C", "guest": "Ta", "defect": "interstitial Ta", "charge": 1, "unpaired_electrons": 0, "choice_of_charge": "A rough first look in r²SCAN tried the charges +4, +3, +2, +1 and 0. This one was taken as the lowest of those over part of the gap. It needn't be the stable one at a given Fermi level.", "definition": "The highest point of the lowest path that was found on which the guest can travel without end in at least one direction, counted from the defect's lowest form (a form is a relaxed local minimum), at a fixed charge and spin. As for diffusion in equilibrium, the path needn't pass through that form, though a guest that starts there has to get out of it first. The guest may take a host atom's site while that atom stays beside it (within 3.3 Å for the lowest form, unless the path has a lower one, and about 4.7 Å on the way, or 0.3 Å more in the larger cell). It leaves out the energy to form the defect, and any trapping at others.", "method": "Plane-wave PAW DFT in our DFT code, on the host's r²SCAN lattice, with the supercell fixed and all atoms free. Forms were relaxed from many starts and joined by climbing-image elastic bands, in r²SCAN at 420 eV, in 128 sites with one mean-value k-point. The search then went on from its low forms and hops in 250 sites with one mean-value k-point. In all it took 249 relaxations and 209 bands in r²SCAN. r²SCAN's barrier is from single points on the deciding structures, at 520 eV with 2×2×2 k-points. HSE06's adds to each of those the change from r²SCAN to HSE06 in the 128-site cell, where both relaxed the forms and the bands. HSE06 had no search of its own. The barrier has no spin polarisation. Single points at 420 eV, with the searches' k-points, then tested the lowest form and the highest saddle against r²SCAN's triplet and, if that lay under 2.5 eV above, against a start with opposite spins. Warnings about magnetism can come from those. A charged cell has a uniform background, and no correction, which would nearly cancel in a barrier. There is no zero-point, thermal, spin–orbit or added dispersion term.", "known_errors": "Against measured barriers of interstitials, r²SCAN missed 13 in covalent semiconductors, mostly silicon, by 0.11 eV on average (at worst 0.75 too low); 5 of H, Li and He in TiO₂, SnO₂ and In₂O₃ by 0.42 eV on average (at worst 1.15 too low); and 10 loosely measured ones, most in nitrides, by 0.43 eV on average (at worst 1.15 too low). HSE06 did about as well. None was of a halogen or in HfO₂, ZrO₂ or Al₂O₃, and a measured barrier can include trapping or be along a harder direction. The search can miss a lower form or path. A second one, with other random starts and twice the effort, moved 3 of 97 barriers by over 0.1 eV. VASP, on the same structures, came within 0.02 eV of 18 r²SCAN barriers of closed-shell defects in hosts with a gap, on average, and 0.11 at worst.", "doubts": ["Some of these results are doubtful; see the notes after them."], "migration_barrier_eV": {"r2SCAN": 1.24, "HSE06": 1.28}, "r2SCAN_barrier_is_for_travel": "in all three dimensions", "directions": {"about": "These are r²SCAN's as relaxed, and those by extent count from form A. Directions and planes are in the conventional cell, and stand for their equivalents, which together may span more dimensions than one path does. All but the lowest had a lighter search, and so are upper bounds.", "r2SCAN_barriers_by_extent_of_travel_eV": {"in all three dimensions": 1.16}, "if_it_never_rests_on_a_host_site": {"r2SCAN_barrier_eV": 1.92, "from_a_form_whose_r2SCAN_energy_is_eV": 0.2, "which_is": "Ta between the sites. Nearest to the guest are 4 C at 1.89 to 2.18 Å and 1 Si at 2.35 Å."}}, "path": {"about": "Structures and energies here are r²SCAN's as relaxed, before the final single points, and energies count from form A. A letter stands for all of a form's copies by symmetry, and a hop may be taken either way. Up to five of the lowest forms are listed, with those on the path. Other atoms than those named may lie well off their sites.", "forms": {"A": {"r2SCAN_energy_eV": 0.0, "is": "Ta on a site of Si, with a displaced Si atom 2.3 Å from it. Nearest to the guest are 2 C at 2.01 Å, 2 C at 2.25 to 2.27 Å and 1 Si at 2.29 Å."}, "B": {"r2SCAN_energy_eV": 0.2, "is": "Ta between the sites. Nearest to the guest are 4 C at 1.89 to 2.18 Å and 1 Si at 2.35 Å."}, "C": {"r2SCAN_energy_eV": 0.35, "is": "Ta between the sites. Nearest to the guest are 4 C at 1.89 to 2.18 Å and 1 Si at 2.35 Å."}, "D": {"r2SCAN_energy_eV": 0.59, "is": "Ta between the sites. Nearest to the guest are 1 C at 1.88 Å, 2 Si at 2.24 to 2.27 Å and 2 C at 2.27 Å."}, "E": {"r2SCAN_energy_eV": 1.0, "is": "Ta between the sites. Nearest to the guest are 6 C at 2.13 to 2.42 Å and 4 Si at 2.25 to 2.28 Å."}}, "hops": [{"hop": 1, "between": ["A", "D"], "largest_moves": "Si by 1.6 Å and Ta by 1.3 Å", "r2SCAN_energies_along_it_eV": [0.01, 0.69, 1.02, 1.16, 0.82, 0.56], "is_the_highest": true, "its_moments_or_occupations_change_on_the_way": true}, {"hop": 2, "between": ["E", "D"], "largest_moves": "Ta by 0.6 Å", "r2SCAN_energies_along_it_eV": [1.0, 1.01, 1.1, 0.75, 0.59]}], "a_sequence_of_hops_that_repeats": [1, 2, 2, 1], "at_the_highest_saddle": "Nearest to the guest are 3 C at 1.99 to 2.23 Å, 1 Si at 2.18 Å and 2 Si at 2.42 to 2.46 Å."}, "other_spins_with_energies_over_this_lowest_form": [{"unpaired_electrons": 2, "lowest_form_eV": {"r2SCAN_in_the_smaller_cell": 0.28}, "top_of_its_path_eV": {"r2SCAN_in_the_smaller_cell": 1.87}}], "r2SCAN_as_relaxed_by_sites_in_the_supercell_eV": {"128": 1.43, "250": 1.16, "128, for the larger cell's form and saddle": 1.47}, "structures": {"about": "The cells are the host's r²SCAN ones. The atoms are those within 4.5 Å of the guest, in Å from it, as r²SCAN relaxed them. The saddle needn't lie beside the lowest form.", "space_group": "F-43m (216)", "conventional_cell_ang": [[4.356, 0.0, 0.0], [0.0, 4.356, 0.0], [0.0, 0.0, 4.356]], "supercell_ang": [[0.0, 10.891, 10.891], [10.891, 0.0, 10.891], [10.891, 10.891, 0.0]], "lowest_form": ["Ta 0.00 0.00 0.00", "C -1.22 -1.26 0.98", "C 1.27 1.23 0.96", "C -1.20 1.21 -1.46", "C 1.24 -1.22 -1.46", "Si 0.03 -0.01 -2.29", "Si -2.21 -0.02 1.96", "Si 0.03 2.22 1.96", "Si 0.02 -2.25 1.96", "Si 2.25 -0.01 1.96", "Si -2.18 -2.22 -0.26", "Si -2.20 2.21 -0.25", "Si 2.23 2.19 -0.26", "Si 2.24 -2.23 -0.25", "C -1.07 1.08 3.00", "Si -2.34 0.04 -2.42", "Si -0.03 2.36 -2.42", "C 1.11 -1.10 3.00", "Si 0.08 -2.38 -2.42", "Si 2.39 -0.06 -2.42", "C -3.26 1.08 0.83", "C -1.07 3.27 0.83", "C 1.11 -3.29 0.83", "C 3.30 -1.10 0.83", "C -3.28 -1.11 -1.33", "C 1.12 3.29 -1.33", "C -1.07 -3.31 -1.34", "C 3.33 1.09 -1.33", "C -1.01 -1.04 -3.48", "C 1.06 1.02 -3.48", "Si 0.02 -0.01 4.09", "Si -4.36 0.00 -0.25", "Si 0.02 4.37 -0.25", "Si 0.03 -4.39 -0.25", "Si 4.41 -0.02 -0.25"], "highest_saddle": ["Ta 0.00 0.00 0.00", "C -1.83 0.57 -0.53", "C 0.62 -1.88 -0.57", "Si -0.45 -1.05 1.86", "C 0.62 0.58 2.06", "Si -0.66 1.66 -1.63", "Si 1.69 -0.74 -1.62", "Si 1.70 1.62 0.87", "C 0.47 2.54 -0.32", "C 0.47 0.41 -2.57", "C 2.61 0.40 -0.32", "Si -2.82 -0.68 -1.47", "Si -2.80 1.51 0.75", "Si -0.61 -2.88 -1.49", "Si 1.54 -2.83 0.76", "Si -0.62 1.59 3.01", "C -1.90 -1.99 2.14", "Si 1.67 -0.67 3.01", "C -1.71 -1.77 -2.53", "C -1.70 2.59 1.86", "C 2.67 -1.76 1.86", "Si -0.63 -0.69 -3.64", "Si -0.62 3.68 0.78", "Si 3.75 -0.69 0.78", "Si -2.80 -2.87 0.78", "C -1.76 2.68 -2.60", "C 2.75 -1.81 -2.60", "Si -2.87 -0.69 3.02", "Si 1.58 3.67 -1.42", "Si 1.58 1.51 -3.64", "C -3.86 -1.76 -0.32", "C 2.73 2.66 1.91", "Si 3.74 1.51 -1.42", "C -1.69 -3.92 -0.33", "C -3.86 0.40 1.85", "Si -0.64 -3.03 3.07", "C 0.46 -3.95 1.86", "C -1.70 0.41 4.04", "C 0.46 -1.77 4.05", "C 2.65 2.58 -2.51"]}, "notes_on_the_results": {"doubts": ["r²SCAN's barrier changed by -0.30 eV from the smaller supercell to the larger, so it may not be converged in the cell's size.", "In r²SCAN, at the lowest form, the triplet lies only +0.33 eV from the closed shell before it relaxes, and it has a path only in the smaller cell. So this barrier may be an excited spin's."]}, "warnings_in_any_run_including_those_set_aside": {"cutoff_below_recommended": "The cutoff of 420 eV is below the recommended 500 eV.", "changed_orbitals": "An atom's p, d or f electrons moved to other orbitals or atoms between two SCF runs.", "neb_electronic_states": "The barrier may be based on energies from two different electronic states.", "neb_end_point": "The last end point has a residual force of 0.111 eV/Å, so the barrier from this end point is underestimated.", "barrier_in_doubt": "The path is highest at an end point, so it has no barrier, to the accuracy of force_tolerance.", "lost_moment": "An atom or the cell lost its initial magnetic moment.", "changed_spin": "The magnetic moment of an atom or the cell changed by 0.1 Bohr magnetons between two SCF runs.", "gap_may_close": "At the last end point: The band gap may be spurious or overestimated because this calculation uses exact exchange with too few k-points."}, "run_times": ["a first look at one charge, with several r²SCAN relaxations side by side, in our DFT code (129 atoms): 375 s on 16 vCPUs (AMD EPYC).", "a stretch of the search, which is many r²SCAN relaxations and elastic bands, in our DFT code, 8 runs (129 to 251 atoms): 1,910 to 6,683 s each on 16 vCPUs (AMD EPYC).", "r²SCAN single point, in our DFT code, 7 runs (129 atoms): 11 to 32 s each on 16 vCPUs (AMD EPYC).", "r²SCAN single point, at the higher cutoff and on the finer mesh, in our DFT code, 3 runs (251 atoms): 112 to 134 s each on 16 vCPUs (AMD EPYC).", "relaxations in r²SCAN and then in HSE06, in our DFT code (129 atoms): 89 s on 16 vCPUs (AMD EPYC).", "elastic bands in r²SCAN and then in HSE06, with their ends' relaxations, in our DFT code, 2 runs (129 atoms): 603 to 641 s each on 16 vCPUs (AMD EPYC).", "HSE06 single point, in our DFT code (129 atoms): 57 s on 16 vCPUs (AMD EPYC).", "r²SCAN single points that test a closed shell against spin-polarised states, in our DFT code (251 atoms): 289 s on 16 vCPUs (AMD EPYC).", "r²SCAN and HSE06 single points that test a closed shell against spin-polarised states, in our DFT code, 2 runs (129 atoms): 313 to 402 s each on 16 vCPUs (AMD EPYC)."]}